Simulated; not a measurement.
{"formula": "CuBeAsO4", "space_group": "I-4", "property": "Bader charges", "method": {"name": "r²SCAN, with Bader's analysis of the density", "program": "our DFT code", "known_error": "In our tests on over 100 crystals, our DFT code's and VASP's mean charges of an element differed by 0.01 e in the median, and by about 0.3 e at most, in perchlorates, where our DFT code's match a calculation with all the electrons."}, "notes": ["A Bader charge is not an oxidation state: in a salt it's usually smaller, and in an alloy it also counts how the atoms share the space.", "Our own script averages the atoms' charges, and gives any maximum of the density on a bond between two like atoms of a non-metal or metalloid to those atoms.", "The remaining notes are on the crystal's structure and ground state.", "r²SCAN binds monovalent Cu in oxides too weakly against divalent Cu and the metal, by about 0.1 eV for each Cu atom in our test against measurement. So it makes Cu₂O unstable against CuO and Cu, though the real one is stable.", "r²SCAN puts Cu's and Ag's filled d levels too high, so such a compound's gap is typically 0.8 to 1.5 eV too narrow, and can close."], "structure": {"cell": {"a": 4.578, "c": 7.444}, "sites": [["Cu", "2a", 0, 0, 0], ["Be", "2c", 0, 0.5, 0.25], ["As", "2b", 0, 0, 0.5], ["O", "8g", 0.1673, 0.2592, 0.3737]], "relaxed_in": "r²SCAN", "starting_structure": "a calculated one from the Alexandria database"}, "values": {"mean_charges_e": {"Cu": 0.76, "Be": 1.76, "As": 2.84, "O": -1.34}, "mean_basin_volumes_Å3": {"Cu": 13.1, "Be": 1.4, "As": 7.6, "O": 14.0}}, "ground_state": {"method": "r²SCAN", "program": "our DFT code", "energy_above_hull_meV_per_atom": 51, "magnetic_order": "none"}, "run_times": {"this_property": ["Our DFT code, r²SCAN single point with Bader charges (7 atoms, 8×8×8 k-mesh): 17 s on 4 vCPUs (Intel Xeon)."]}}